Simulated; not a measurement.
{"series": "Zn on Si's site in different crystals, at a charge of −2, as a scatterer of heat", "what_changes": "the host, in order of its own conductivity", "about": "These values are gathered from the members' own records, and the series may have further members that aren't given here. A pair of members is compared in the methods that have both. The methods disagree on it if two put it in opposite orders, each by more than any stated margin, and it's otherwise too close to tell if one is within that margin. Signs are counted likewise. A percentage is null where the mean size is within the margin. Agreement between methods doesn't show that they're right.", "quantities": [{"quantity": "the thermal resistivity that 1e20 defects per cm³ add at 300 K, in m K/kW", "methods_and_checks": ["Each value is from VASP's force constants in that method, our T-matrix for one defect, and phono3py's Boltzmann equation, with our own sum over the three lowest branches. HSE06 and PBEsol take part of their force constants from r²SCAN, so the three aren't independent. Scattering by free carriers is left out, and for dopants that give them the measured added resistivity is typically four times r²SCAN's. For other impurities r²SCAN's is typically off by a factor of 1.6, either way. Both missed our pass mark of 1.5. Defects nearly always lower the conductivity, so the tally of signs says little here."], "members": [{"member": "ordered SiGe", "r²SCAN": 8.74, "HSE06": 8.79, "PBEsol": 9.74}, {"member": "Si", "r²SCAN": 5.57, "HSE06": 5.53, "PBEsol": 6.16}, {"member": "β-Si3N4", "note": "Our conductivity of pure β-Si3N4 is 1.5 to 2 times the measured one.", "r²SCAN": 7.4, "HSE06": 7.46, "PBEsol": 8.76}, {"member": "4H-SiC", "note": "It's at 2b (0.3333, 0.6667, 0.25).", "r²SCAN": 2.79, "HSE06": 2.76, "PBEsol": 3.03}, {"member": "3C-SiC", "r²SCAN": 2.44, "HSE06": 2.44, "PBEsol": 2.71}], "agreement": {"all methods": {"on_each_member's_sign": {"agree": 5, "disagree": 0}, "on_each_pair's_order": {"agree": 10, "disagree": 0}}, "HSE06 against r²SCAN": {"on_each_member's_sign": {"agree": 5, "disagree": 0}, "on_each_pair's_order": {"agree": 10, "disagree": 0}, "mean_difference": 0.008, "mean_absolute_difference_as_percent_of_the_mean_size": 0.7, "mean_absolute_difference_in_changes_between_members_as_percent_of_their_mean_size": 1.6}, "PBEsol against r²SCAN": {"on_each_member's_sign": {"agree": 5, "disagree": 0}, "on_each_pair's_order": {"agree": 10, "disagree": 0}, "mean_difference": 0.692, "mean_absolute_difference_as_percent_of_the_mean_size": 12.8, "mean_absolute_difference_in_changes_between_members_as_percent_of_their_mean_size": 17.3}}}, {"quantity": "the fall in the conductivity, as a mean over directions, at 300 K with 1e20 defects per cm³, in per cent", "methods_and_checks": ["Each value is from VASP's force constants in that method, our T-matrix for one defect, and phono3py's Boltzmann equation, with our own sum over the three lowest branches. HSE06 and PBEsol take part of their force constants from r²SCAN, so the three aren't independent. Scattering by free carriers is left out, and for dopants that give them the measured added resistivity is typically four times r²SCAN's. For other impurities r²SCAN's is typically off by a factor of 1.6, either way. Both missed our pass mark of 1.5. Defects nearly always lower the conductivity, so the tally of signs says little here."], "members": [{"member": "ordered SiGe", "r²SCAN": 52.8, "HSE06": 54.0, "PBEsol": 51.1}, {"member": "Si", "r²SCAN": 47.0, "HSE06": 48.1, "PBEsol": 44.0}, {"member": "β-Si3N4", "note": "Our conductivity of pure β-Si3N4 is 1.5 to 2 times the measured one.", "r²SCAN": 60.6, "HSE06": 60.7, "PBEsol": 59.1}, {"member": "4H-SiC", "note": "It's at 2b (0.3333, 0.6667, 0.25).", "r²SCAN": 53.5, "HSE06": 55.6, "PBEsol": 55.7}, {"member": "3C-SiC", "r²SCAN": 53.8, "HSE06": 55.8, "PBEsol": 55.7}], "agreement": {"margin": 1.0, "all methods": {"on_each_member's_sign": {"agree": 5, "disagree": 0}, "on_each_pair's_order": {"agree": 7, "disagree": 0, "too_close_to_tell": 3}}, "HSE06 against r²SCAN": {"on_each_member's_sign": {"agree": 5, "disagree": 0}, "on_each_pair's_order": {"agree": 7, "disagree": 0, "too_close_to_tell": 3}, "mean_difference": 1.3, "mean_absolute_difference_as_percent_of_the_mean_size": 2.4, "mean_absolute_difference_in_changes_between_members_as_percent_of_their_mean_size": 17.4}, "PBEsol against r²SCAN": {"on_each_member's_sign": {"agree": 5, "disagree": 0}, "on_each_pair's_order": {"agree": 7, "disagree": 0, "too_close_to_tell": 3}, "mean_difference": -0.42, "mean_absolute_difference_as_percent_of_the_mean_size": 3.8, "mean_absolute_difference_in_changes_between_members_as_percent_of_their_mean_size": 49.6}}}, {"quantity": "the guest's mean stiffness against being moved alone, as a change in per cent from that of the atom that it replaces", "methods_and_checks": ["Each value is from VASP's force constants in that method, our T-matrix for one defect, and phono3py's Boltzmann equation, with our own sum over the three lowest branches. HSE06 and PBEsol take part of their force constants from r²SCAN, so the three aren't independent. Scattering by free carriers is left out, and for dopants that give them the measured added resistivity is typically four times r²SCAN's. For other impurities r²SCAN's is typically off by a factor of 1.6, either way. Both missed our pass mark of 1.5."], "members": [{"member": "ordered SiGe", "r²SCAN": -32.0, "HSE06": -33.0, "PBEsol": -28.0}, {"member": "Si", "r²SCAN": -32.0, "HSE06": -35.0, "PBEsol": -29.0}, {"member": "β-Si3N4", "note": "Our conductivity of pure β-Si3N4 is 1.5 to 2 times the measured one.", "r²SCAN": -55.0, "HSE06": -56.0, "PBEsol": -56.0}, {"member": "4H-SiC", "note": "It's at 2b (0.3333, 0.6667, 0.25).", "r²SCAN": -49.0, "HSE06": -50.0, "PBEsol": -49.0}, {"member": "3C-SiC", "r²SCAN": -50.0, "HSE06": -51.0, "PBEsol": -50.0}], "agreement": {"margin": 2.0, "all methods": {"on_each_member's_sign": {"agree": 5, "disagree": 0}, "on_each_pair's_order": {"agree": 8, "disagree": 0, "too_close_to_tell": 2}}, "HSE06 against r²SCAN": {"on_each_member's_sign": {"agree": 5, "disagree": 0}, "on_each_pair's_order": {"agree": 8, "disagree": 0, "too_close_to_tell": 2}, "mean_difference": -1.4, "mean_absolute_difference_as_percent_of_the_mean_size": 3.2, "mean_absolute_difference_in_changes_between_members_as_percent_of_their_mean_size": 6.2}, "PBEsol against r²SCAN": {"on_each_member's_sign": {"agree": 5, "disagree": 0}, "on_each_pair's_order": {"agree": 8, "disagree": 0, "too_close_to_tell": 2}, "mean_difference": 1.2, "mean_absolute_difference_as_percent_of_the_mean_size": 3.7, "mean_absolute_difference_in_changes_between_members_as_percent_of_their_mean_size": 20.3}}}]}